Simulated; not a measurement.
{"formula": "CuGaTe2", "space_group": "I-42d", "property": "stiffness", "units": {"bulk modulus": "GPa", "isotropic shear modulus": "GPa", "isotropic Young's modulus": "GPa", "elastic constant C₁₁": "GPa", "elastic constant C₁₂": "GPa", "elastic constant C₁₃": "GPa", "elastic constant C₃₃": "GPa", "elastic constant C₄₄": "GPa", "elastic constant C₆₆": "GPa"}, "notes": ["The starting structure is a calculated one from the Materials Project, with 8 atoms in the primitive cell.", "A method without structure_from relaxed the crystal itself. Its time sums all of its runs on this crystal, with any search of magnetic orders. A method with structure_from starts from that ground state, whose runs its time leaves out, and so does one with relaxed_again_from, which then relaxes the crystal by its own method. Runs on elements and free atoms, which many crystals share, are mostly left out too. Machines differ, so like runs' times can differ severalfold. K-points are counted before symmetry."], "calculated": {"learned potentials": [{"method": "PET-MAD, Reuss's bound at 300 K, on a structure that the potential relaxed and DFT didn't", "program": "the learned potential PET-MAD", "relaxed_again_from": "r²SCAN+rVV10", "calculation": "quasi-harmonic phonons in a learned potential", "values": {"bulk modulus": 49.8}, "details": {"bulk modulus": "and 51.5 at 0 K without vibrations"}, "vCPU_hours": 0.14, "longest_run": "The learned potential PET-MAD, relaxation, and quasi-harmonic phonons in supercells (8-atom unit cell): 1.7 min on 4 vCPUs (Intel Xeon)"}, {"method": "PET-OMAD, Reuss's bound at 300 K, on a structure that the potential relaxed and DFT didn't", "program": "the learned potential PET-OMAD", "relaxed_again_from": "r²SCAN+rVV10", "calculation": "quasi-harmonic phonons in a learned potential", "values": {"bulk modulus": 51.7}, "details": {"bulk modulus": "and 53.1 at 0 K without vibrations"}, "vCPU_hours": 0.09, "longest_run": "The learned potential PET-OMAD, relaxation, and quasi-harmonic phonons in supercells (8-atom unit cell): 71 s on 4 vCPUs (Intel Xeon)"}, {"method": "PET-OMat, Reuss's bound at 300 K, on a structure that the potential relaxed and DFT didn't", "program": "the learned potential PET-OMat", "relaxed_again_from": "r²SCAN+rVV10", "calculation": "quasi-harmonic phonons in a learned potential", "values": {"bulk modulus": 44.6}, "details": {"bulk modulus": "and 47.8 at 0 K without vibrations"}, "vCPU_hours": 0.12, "longest_run": "The learned potential PET-OMat, relaxation, and quasi-harmonic phonons in supercells (8-atom unit cell): 1.7 min on 4 vCPUs (Intel Xeon)"}], "the local density approximation": [{"method": "LDA", "program": "our DFT code", "structure_from": "LDA", "calculation": "small strains", "values": {"bulk modulus": 61.8, "isotropic shear modulus": 28.9, "isotropic Young's modulus": 75.1, "isotropic Poisson's ratio": 0.297, "elastic constant C₁₁": 86.8, "elastic constant C₁₂": 49.8, "elastic constant C₁₃": 49.2, "elastic constant C₃₃": 86.1, "elastic constant C₄₄": 38.7, "elastic constant C₆₆": 39.4}, "vCPU_hours": 2.6, "longest_run": "Our DFT code, LDA relaxation in a fixed cell for the elastic constants (8 atoms, 12×12×12 k-mesh, 5 steps): 5.1 min on 16 vCPUs (Intel Xeon)"}], "GGAs": [{"method": "AM05", "program": "VASP 6.6.1", "structure_from": "AM05", "calculation": "small strains", "values": {"bulk modulus": 53.4, "isotropic shear modulus": 26.9, "isotropic Young's modulus": 69.1, "isotropic Poisson's ratio": 0.284, "elastic constant C₁₁": 77.1, "elastic constant C₁₂": 41.9, "elastic constant C₁₃": 41.6, "elastic constant C₃₃": 76.6, "elastic constant C₄₄": 35.7, "elastic constant C₆₆": 35.9}}, {"method": "BLYP", "program": "our DFT code", "structure_from": "BLYP", "calculation": "small strains", "values": {"bulk modulus": 37.6, "isotropic shear modulus": 22.4, "isotropic Young's modulus": 56.0, "isotropic Poisson's ratio": 0.252, "elastic constant C₁₁": 57.6, "elastic constant C₁₂": 28.0, "elastic constant C₁₃": 27.6, "elastic constant C₃₃": 57.1, "elastic constant C₄₄": 29.4, "elastic constant C₆₆": 29.6}, "vCPU_hours": 1.9, "longest_run": "Our DFT code, BLYP relaxation in a fixed cell for the elastic constants (8 atoms, 11×11×11 k-mesh, 5 steps): 2.6 min on 16 vCPUs (AMD EPYC)"}, {"method": "PBE", "program": "our DFT code", "structure_from": "PBE", "calculation": "small strains", "values": {"bulk modulus": 47.6, "isotropic shear modulus": 24.7, "isotropic Young's modulus": 63.2, "isotropic Poisson's ratio": 0.278, "elastic constant C₁₁": 69.2, "elastic constant C₁₂": 37.2, "elastic constant C₁₃": 36.7, "elastic constant C₃₃": 68.8, "elastic constant C₄₄": 32.8, "elastic constant C₆₆": 33.4}, "vCPU_hours": 1.8, "longest_run": "Our DFT code, PBE relaxation in a fixed cell for the elastic constants (8 atoms, 11×11×11 k-mesh, 5 steps): 3.1 min on 16 vCPUs (Intel Xeon)"}, {"method": "PBEsol", "program": "our DFT code", "structure_from": "PBEsol", "calculation": "small strains", "values": {"bulk modulus": 56.3, "isotropic shear modulus": 26.8, "isotropic Young's modulus": 69.4, "isotropic Poisson's ratio": 0.295, "elastic constant C₁₁": 79.5, "elastic constant C₁₂": 45.1, "elastic constant C₁₃": 44.6, "elastic constant C₃₃": 79.0, "elastic constant C₄₄": 35.8, "elastic constant C₆₆": 36.4}, "vCPU_hours": 2.0, "longest_run": "Our DFT code, PBEsol relaxation in a fixed cell for the elastic constants (8 atoms, 12×12×12 k-mesh, 5 steps): 2.2 min on 16 vCPUs (AMD EPYC)"}, {"method": "PBEsol, Reuss's bound at 300 K, on the crystal relaxed again in that", "program": "Our DFT code; the learned potential PET-OMAD; the learned potential PET-MAD; the learned potential PET-OMat", "relaxed_again_from": "r²SCAN+rVV10", "calculation": "quasi-harmonic phonons", "notes": ["Learned potentials only chose its wavevectors and screened its stability."], "values": {"bulk modulus": 54.2}, "details": {"bulk modulus": "and 56.4 at 0 K without vibrations"}, "vCPU_hours": 56, "longest_run": "Our DFT code, PBEsol single point (32 atoms, 72 k-points): 4.1 min on 16 vCPUs (Intel Xeon)"}, {"method": "revPBE", "program": "our DFT code", "structure_from": "revPBE", "calculation": "small strains", "values": {"bulk modulus": 43.0, "isotropic shear modulus": 23.7, "isotropic Young's modulus": 60.1, "isotropic Poisson's ratio": 0.267, "elastic constant C₁₁": 63.9, "elastic constant C₁₂": 32.8, "elastic constant C₁₃": 32.5, "elastic constant C₃₃": 63.6, "elastic constant C₄₄": 31.3, "elastic constant C₆₆": 31.7}, "vCPU_hours": 2.4, "longest_run": "Our DFT code, revPBE relaxation in a fixed cell for the elastic constants (8 atoms, 11×11×11 k-mesh, 5 steps): 4.8 min on 16 vCPUs (Intel Xeon)"}, {"method": "RPBE", "program": "our DFT code", "structure_from": "RPBE", "calculation": "small strains", "values": {"bulk modulus": 41.4, "isotropic shear modulus": 23.3, "isotropic Young's modulus": 58.9, "isotropic Poisson's ratio": 0.263, "elastic constant C₁₁": 62.0, "elastic constant C₁₂": 31.2, "elastic constant C₁₃": 31.0, "elastic constant C₃₃": 61.7, "elastic constant C₄₄": 30.7, "elastic constant C₆₆": 31.1}, "vCPU_hours": 1.7, "longest_run": "Our DFT code, RPBE relaxation in a fixed cell for the elastic constants (8 atoms, 11×11×11 k-mesh, 5 steps): 1.8 min on 16 vCPUs (AMD EPYC)"}], "GGAs with dispersion forces": [{"method": "BEEF-vdW", "program": "VASP 6.6.1", "structure_from": "BEEF-vdW", "calculation": "small strains", "values": {"bulk modulus": 42.4, "isotropic shear modulus": 22.4, "isotropic Young's modulus": 57.1, "isotropic Poisson's ratio": 0.276, "elastic constant C₁₁": 61.7, "elastic constant C₁₂": 32.9, "elastic constant C₁₃": 32.8, "elastic constant C₃₃": 61.4, "elastic constant C₄₄": 30.1, "elastic constant C₆₆": 30.4}}, {"method": "optB86b-vdW", "program": "VASP 6.6.1", "structure_from": "optB86b-vdW", "calculation": "small strains", "values": {"bulk modulus": 51.3, "isotropic shear modulus": 24.2, "isotropic Young's modulus": 62.8, "isotropic Poisson's ratio": 0.296, "elastic constant C₁₁": 72.1, "elastic constant C₁₂": 41.4, "elastic constant C₁₃": 40.8, "elastic constant C₃₃": 71.1, "elastic constant C₄₄": 32.6, "elastic constant C₆₆": 33.4}}, {"method": "optB88-vdW", "program": "VASP 6.6.1", "structure_from": "optB88-vdW", "calculation": "small strains", "values": {"bulk modulus": 48.4, "isotropic shear modulus": 23.5, "isotropic Young's modulus": 60.6, "isotropic Poisson's ratio": 0.291, "elastic constant C₁₁": 68.7, "elastic constant C₁₂": 39.0, "elastic constant C₁₃": 38.3, "elastic constant C₃₃": 67.4, "elastic constant C₄₄": 31.6, "elastic constant C₆₆": 32.3}}, {"method": "PBE+D3", "program": "our DFT code", "structure_from": "PBE+D3", "calculation": "small strains", "values": {"bulk modulus": 54.7, "isotropic shear modulus": 25.5, "isotropic Young's modulus": 66.3, "isotropic Poisson's ratio": 0.298, "elastic constant C₁₁": 76.4, "elastic constant C₁₂": 44.3, "elastic constant C₁₃": 43.9, "elastic constant C₃₃": 75.8, "elastic constant C₄₄": 34.6, "elastic constant C₆₆": 35.2}, "vCPU_hours": 1.8, "longest_run": "Our DFT code, PBE+D3 relaxation in a fixed cell for the elastic constants (8 atoms, 11×11×11 k-mesh, 6 steps): 2.4 min on 16 vCPUs (Intel Xeon)"}, {"method": "rev-vdW-DF2", "program": "VASP 6.6.1", "structure_from": "rev-vdW-DF2", "calculation": "small strains", "values": {"bulk modulus": 50.1, "isotropic shear modulus": 24.0, "isotropic Young's modulus": 62.1, "isotropic Poisson's ratio": 0.293, "elastic constant C₁₁": 70.8, "elastic constant C₁₂": 40.3, "elastic constant C₁₃": 39.7, "elastic constant C₃₃": 69.8, "elastic constant C₄₄": 32.4, "elastic constant C₆₆": 32.8}}, {"method": "revPBE+D3", "program": "our DFT code", "structure_from": "revPBE+D3", "calculation": "small strains", "values": {"bulk modulus": 57.1, "isotropic shear modulus": 25.2, "isotropic Young's modulus": 66.0, "isotropic Poisson's ratio": 0.307, "elastic constant C₁₁": 78.1, "elastic constant C₁₂": 47.0, "elastic constant C₁₃": 46.6, "elastic constant C₃₃": 77.4, "elastic constant C₄₄": 34.7, "elastic constant C₆₆": 35.4}, "vCPU_hours": 0.48, "longest_run": "Our DFT code, revPBE+D3 relaxation in a fixed cell for the elastic constants (8 atoms, 245 k-points, 5 steps): 66 s on 4 vCPUs (AMD EPYC)"}, {"method": "rVV10", "program": "VASP 6.6.1", "structure_from": "rVV10", "calculation": "small strains", "values": {"bulk modulus": 47.1, "isotropic shear modulus": 22.8, "isotropic Young's modulus": 58.9, "isotropic Poisson's ratio": 0.291, "elastic constant C₁₁": 66.6, "elastic constant C₁₂": 38.1, "elastic constant C₁₃": 37.2, "elastic constant C₃₃": 65.6, "elastic constant C₄₄": 30.9, "elastic constant C₆₆": 31.5}}, {"method": "vdW-DF-cx", "program": "VASP 6.6.1", "structure_from": "vdW-DF-cx", "calculation": "small strains", "values": {"bulk modulus": 53.8, "isotropic shear modulus": 24.6, "isotropic Young's modulus": 64.1, "isotropic Poisson's ratio": 0.301, "elastic constant C₁₁": 74.8, "elastic constant C₁₂": 43.5, "elastic constant C₁₃": 43.2, "elastic constant C₃₃": 74.3, "elastic constant C₄₄": 33.1, "elastic constant C₆₆": 33.7}}, {"method": "vdW-DF2", "program": "VASP 6.6.1", "structure_from": "vdW-DF2", "calculation": "small strains", "values": {"bulk modulus": 35.6, "isotropic shear modulus": 19.1, "isotropic Young's modulus": 48.7, "isotropic Poisson's ratio": 0.272, "elastic constant C₁₁": 52.1, "elastic constant C₁₂": 27.6, "elastic constant C₁₃": 27.4, "elastic constant C₃₃": 51.8, "elastic constant C₄₄": 25.7, "elastic constant C₆₆": 25.9}}, {"method": "vdW-DF3-opt2", "program": "VASP 6.6.1", "structure_from": "vdW-DF3-opt2", "calculation": "small strains", "values": {"bulk modulus": 51.0, "isotropic shear modulus": 24.2, "isotropic Young's modulus": 62.6, "isotropic Poisson's ratio": 0.296, "elastic constant C₁₁": 71.7, "elastic constant C₁₂": 41.1, "elastic constant C₁₃": 40.6, "elastic constant C₃₃": 71.1, "elastic constant C₄₄": 32.6, "elastic constant C₆₆": 32.8}}], "meta-GGAs": [{"method": "LAK", "program": "VASP 6.6.1", "structure_from": "LAK", "calculation": "small strains", "values": {"bulk modulus": 48.3, "isotropic shear modulus": 28.0, "isotropic Young's modulus": 70.5, "isotropic Poisson's ratio": 0.257, "elastic constant C₁₁": 72.7, "elastic constant C₁₂": 33.5, "elastic constant C₁₃": 36.7, "elastic constant C₃₃": 75.8, "elastic constant C₄₄": 36.4, "elastic constant C₆₆": 36.3}}, {"method": "MS2", "program": "VASP 6.6.1", "structure_from": "MS2", "calculation": "small strains", "values": {"bulk modulus": 56.1, "isotropic shear modulus": 27.6, "isotropic Young's modulus": 71.1, "isotropic Poisson's ratio": 0.289, "elastic constant C₁₁": 79.7, "elastic constant C₁₂": 44.2, "elastic constant C₁₃": 44.2, "elastic constant C₃₃": 80.5, "elastic constant C₄₄": 36.8, "elastic constant C₆₆": 37.0}}, {"method": "OFR2", "program": "VASP 6.6.1", "structure_from": "OFR2", "calculation": "small strains", "values": {"bulk modulus": 57.6, "isotropic shear modulus": 27.5, "isotropic Young's modulus": 71.2, "isotropic Poisson's ratio": 0.294, "elastic constant C₁₁": 81.3, "elastic constant C₁₂": 45.9, "elastic constant C₁₃": 45.7, "elastic constant C₃₃": 81.0, "elastic constant C₄₄": 36.8, "elastic constant C₆₆": 37.3}}, {"method": "revTPSS", "program": "VASP 6.6.1", "structure_from": "revTPSS", "calculation": "small strains", "values": {"bulk modulus": 53.2, "isotropic shear modulus": 25.3, "isotropic Young's modulus": 65.5, "isotropic Poisson's ratio": 0.295, "elastic constant C₁₁": 75.0, "elastic constant C₁₂": 42.7, "elastic constant C₁₃": 42.3, "elastic constant C₃₃": 74.4, "elastic constant C₄₄": 33.9, "elastic constant C₆₆": 34.5}}, {"method": "r²SCAN", "program": "our DFT code", "structure_from": "r²SCAN", "calculation": "small strains", "values": {"bulk modulus": 54.6, "isotropic shear modulus": 28.2, "isotropic Young's modulus": 72.1, "isotropic Poisson's ratio": 0.28, "elastic constant C₁₁": 79.0, "elastic constant C₁₂": 42.4, "elastic constant C₁₃": 42.5, "elastic constant C₃₃": 78.8, "elastic constant C₄₄": 37.6, "elastic constant C₆₆": 38.0}, "vCPU_hours": 0.76, "longest_run": "Our DFT code, r²SCAN relaxation in a fixed cell for the elastic constants (8 atoms, 245 k-points, 6 steps): 52 s on 16 vCPUs (AMD EPYC)"}, {"method": "r²SCAN", "program": "VASP 6.6.1", "structure_from": "r²SCAN", "calculation": "small strains", "values": {"bulk modulus": 55.1, "isotropic shear modulus": 28.1, "isotropic Young's modulus": 72.1, "isotropic Poisson's ratio": 0.282, "elastic constant C₁₁": 79.5, "elastic constant C₁₂": 42.7, "elastic constant C₁₃": 43.0, "elastic constant C₃₃": 79.4, "elastic constant C₄₄": 37.3, "elastic constant C₆₆": 37.9}}, {"method": "r²SCAN+D3", "program": "our DFT code", "structure_from": "r²SCAN+D3", "calculation": "small strains", "values": {"bulk modulus": 57.6, "isotropic shear modulus": 28.6, "isotropic Young's modulus": 73.7, "isotropic Poisson's ratio": 0.287, "elastic constant C₁₁": 82.1, "elastic constant C₁₂": 45.3, "elastic constant C₁₃": 45.4, "elastic constant C₃₃": 81.8, "elastic constant C₄₄": 38.5, "elastic constant C₆₆": 38.9}, "vCPU_hours": 0.92, "longest_run": "Our DFT code, r²SCAN+D3 relaxation in a fixed cell for the elastic constants (8 atoms, 245 k-points, 6 steps): 69 s on 16 vCPUs (AMD EPYC)"}, {"method": "r²SCAN+D4", "program": "our DFT code", "structure_from": "r²SCAN+D4", "calculation": "small strains", "values": {"bulk modulus": 56.9, "isotropic shear modulus": 28.5, "isotropic Young's modulus": 73.3, "isotropic Poisson's ratio": 0.285, "elastic constant C₁₁": 81.4, "elastic constant C₁₂": 44.7, "elastic constant C₁₃": 44.7, "elastic constant C₃₃": 81.1, "elastic constant C₄₄": 38.2, "elastic constant C₆₆": 38.6}, "vCPU_hours": 0.78, "longest_run": "Our DFT code, r²SCAN+D4 relaxation in a fixed cell for the elastic constants (8 atoms, 245 k-points, 4 steps): 47 s on 16 vCPUs (Intel Xeon)"}, {"method": "r²SCAN+rVV10", "program": "our DFT code", "structure_from": "r²SCAN+rVV10", "calculation": "small strains", "values": {"bulk modulus": 57.7, "isotropic shear modulus": 28.3, "isotropic Young's modulus": 72.9, "isotropic Poisson's ratio": 0.289, "elastic constant C₁₁": 81.9, "elastic constant C₁₂": 45.6, "elastic constant C₁₃": 45.6, "elastic constant C₃₃": 81.5, "elastic constant C₄₄": 38.0, "elastic constant C₆₆": 38.4}, "vCPU_hours": 1.2, "longest_run": "Our DFT code, r²SCAN+rVV10 relaxation in a fixed cell for the elastic constants (8 atoms, 245 k-points, 6 steps): 99 s on 16 vCPUs (AMD EPYC)"}, {"method": "r²SCAN+rVV10, Reuss's bound at 300 K", "program": "Our DFT code; the learned potential PET-OMAD; the learned potential PET-MAD; the learned potential PET-OMat", "structure_from": "r²SCAN+rVV10", "calculation": "quasi-harmonic phonons", "notes": ["Learned potentials only chose its wavevectors and screened its stability."], "values": {"bulk modulus": 55.6}, "details": {"bulk modulus": "and 57.8 at 0 K without vibrations"}, "vCPU_hours": 162, "longest_run": "Our DFT code, r²SCAN+rVV10 single point (32 atoms, 72 k-points): 12 min on 16 vCPUs (Intel Xeon)"}, {"method": "SCAN", "program": "VASP 6.6.1", "structure_from": "SCAN", "calculation": "small strains", "values": {"bulk modulus": 54.5, "isotropic shear modulus": 28.9, "isotropic Young's modulus": 73.7, "isotropic Poisson's ratio": 0.275, "elastic constant C₁₁": 80.5, "elastic constant C₁₂": 42.3, "elastic constant C₁₃": 41.4, "elastic constant C₃₃": 78.9, "elastic constant C₄₄": 37.9, "elastic constant C₆₆": 38.7}}], "hybrid functionals": [{"method": "B3LYP", "program": "our DFT code", "structure_from": "B3LYP", "calculation": "small strains in a hybrid", "notes": ["Our DFT code strained the relaxed crystal in B3LYP. Its stresses are corrected for a coarse k-mesh by runs of r²SCAN.", "Those differ slightly, which adds to the error of any difference between the runs, and can by itself fail a check."], "values": {"bulk modulus": 43.5, "isotropic shear modulus": 25.7, "isotropic Young's modulus": 64.5, "isotropic Poisson's ratio": 0.253, "elastic constant C₁₁": 65.9, "elastic constant C₁₂": 31.5, "elastic constant C₁₃": 32.4, "elastic constant C₃₃": 66.7, "elastic constant C₄₄": 34.1, "elastic constant C₆₆": 33.6}, "vCPU_hours": 5.9, "longest_run": "Our DFT code, r²SCAN relaxation in a fixed cell for the elastic constants (8 atoms, 11×11×11 k-mesh, 5 steps): 6.0 min on 16 vCPUs (Intel Xeon)"}, {"method": "HSE06", "program": "our DFT code", "structure_from": "HSE06", "calculation": "small strains in HSE06", "notes": ["Our DFT code strained the relaxed crystal in HSE06. Its stresses are corrected for a coarse k-mesh by runs of r²SCAN."], "values": {"bulk modulus": 51.6, "isotropic shear modulus": 27.0, "isotropic Young's modulus": 69.1, "isotropic Poisson's ratio": 0.277, "elastic constant C₁₁": 74.9, "elastic constant C₁₂": 39.2, "elastic constant C₁₃": 40.1, "elastic constant C₃₃": 75.7, "elastic constant C₄₄": 36.1, "elastic constant C₆₆": 35.8}, "vCPU_hours": 8.0, "longest_run": "Our DFT code, HSE06 relaxation in a fixed cell for the elastic constants (8 atoms, 75 k-points, 4 steps): 7.3 min on 16 vCPUs (Intel Xeon)"}, {"method": "HSE06+D3", "program": "our DFT code", "structure_from": "HSE06+D3", "calculation": "small strains in HSE06", "notes": ["Our DFT code strained the relaxed crystal in HSE06+D3. Its stresses are corrected for a coarse k-mesh by runs of r²SCAN+rVV10."], "values": {"bulk modulus": 60.8, "isotropic shear modulus": 28.2, "isotropic Young's modulus": 73.2, "isotropic Poisson's ratio": 0.3, "elastic constant C₁₁": 84.5, "elastic constant C₁₂": 48.5, "elastic constant C₁₃": 49.2, "elastic constant C₃₃": 84.7, "elastic constant C₄₄": 38.3, "elastic constant C₆₆": 38.3}, "vCPU_hours": 5.8, "longest_run": "Our DFT code, HSE06+D3 relaxation in a fixed cell for the elastic constants (8 atoms, 75 k-points, 3 steps): 6.0 min on 16 vCPUs (AMD EPYC)"}, {"method": "HSEsol", "program": "our DFT code", "structure_from": "HSEsol", "calculation": "small strains in a hybrid", "notes": ["Our DFT code strained the relaxed crystal in HSEsol. Its stresses are corrected for a coarse k-mesh by runs of r²SCAN."], "values": {"bulk modulus": 58.0, "isotropic shear modulus": 28.8, "isotropic Young's modulus": 74.1, "isotropic Poisson's ratio": 0.287, "elastic constant C₁₁": 82.9, "elastic constant C₁₂": 45.0, "elastic constant C₁₃": 45.7, "elastic constant C₃₃": 83.2, "elastic constant C₄₄": 38.4, "elastic constant C₆₆": 38.3}, "vCPU_hours": 5.0, "longest_run": "Our DFT code, HSEsol relaxation in a fixed cell for the elastic constants (8 atoms, 75 k-points, 3 steps): 5.8 min on 16 vCPUs (Intel Xeon)"}, {"method": "PBE0", "program": "our DFT code", "structure_from": "PBE0", "calculation": "small strains in a hybrid", "notes": ["Our DFT code strained the relaxed crystal in PBE0. Its stresses are corrected for a coarse k-mesh by runs of r²SCAN."], "values": {"bulk modulus": 52.7, "isotropic shear modulus": 27.4, "isotropic Young's modulus": 70.0, "isotropic Poisson's ratio": 0.279, "elastic constant C₁₁": 76.3, "elastic constant C₁₂": 40.0, "elastic constant C₁₃": 41.1, "elastic constant C₃₃": 77.0, "elastic constant C₄₄": 36.5, "elastic constant C₆₆": 36.1}, "vCPU_hours": 2.7, "longest_run": "Our DFT code, PBE0 relaxation in a fixed cell for the elastic constants (8 atoms, 75 k-points, 4 steps): 2.7 min on 16 vCPUs (Intel Xeon)"}, {"method": "r²SCAN0", "program": "our DFT code", "structure_from": "r²SCAN0", "calculation": "small strains in a hybrid", "notes": ["Our DFT code strained the relaxed crystal in r²SCAN0. Its stresses are corrected for a coarse k-mesh by runs of r²SCAN."], "values": {"bulk modulus": 55.6, "isotropic shear modulus": 29.0, "isotropic Young's modulus": 74.2, "isotropic Poisson's ratio": 0.278, "elastic constant C₁₁": 80.5, "elastic constant C₁₂": 42.0, "elastic constant C₁₃": 43.5, "elastic constant C₃₃": 81.5, "elastic constant C₄₄": 39.0, "elastic constant C₆₆": 38.4}, "vCPU_hours": 1.8, "longest_run": "Our DFT code, r²SCAN0 relaxation in a fixed cell for the elastic constants (8 atoms, 75 k-points, 3 steps): 70 s on 16 vCPUs (Intel Xeon)"}, {"method": "r²SCANh", "program": "our DFT code", "structure_from": "r²SCANh", "calculation": "small strains in a hybrid", "notes": ["Our DFT code strained the relaxed crystal in r²SCANh. Its stresses are corrected for a coarse k-mesh by runs of r²SCAN."], "values": {"bulk modulus": 55.3, "isotropic shear modulus": 28.7, "isotropic Young's modulus": 73.5, "isotropic Poisson's ratio": 0.279, "elastic constant C₁₁": 80.2, "elastic constant C₁₂": 42.3, "elastic constant C₁₃": 43.2, "elastic constant C₃₃": 80.1, "elastic constant C₄₄": 38.5, "elastic constant C₆₆": 38.3}, "vCPU_hours": 1.5, "longest_run": "Our DFT code, r²SCANh relaxation in a fixed cell for the elastic constants (8 atoms, 75 k-points, 3 steps): 71 s on 16 vCPUs (Intel Xeon)"}], "the RPA": [{"method": "RPA", "program": "VASP 6.6.1; our DFT code", "structure_from": "r²SCAN+rVV10", "calculation": "the RPA on the bulk modulus", "uncertainty_of_the_calculation": {"bulk modulus": 5.7}, "values": {"bulk modulus": 54.1}}], "quantum Monte Carlo and coupled clusters": [{"method": "AFQMC, under hydrostatic pressure", "program": "Our DFT code; VASP 6.6.1", "structure_from": "r²SCAN+rVV10", "calculation": "AFQMC on the volume", "qualified_as": {"bulk modulus": "in a supercell of 8 atoms, carried to the infinite crystal by the RPA"}, "uncertainty_of_the_calculation": {"bulk modulus": 7.0}, "notes": ["Our DFT code calculated the energy by auxiliary-field quantum Monte Carlo (AFQMC) at 24.35, 26.91 and 29.74 Å³ per atom, in a supercell of 8 atoms at one k-point, with a basis made from PBEsol's orbitals. VASP carried it to the infinite crystal by the random-phase approximation (RPA) on Hartree–Fock orbitals. The cell's shape changes as it does under a slight pressure in r²SCAN+rVV10. At each volume, r²SCAN+rVV10 relaxed the atoms."], "values": {"bulk modulus": 57.8}}]}}